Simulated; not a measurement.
{"molecule": "CMe2", "what": "The cross section and rate for the ionisation of dimethylcarbon by electrons, with its polarisability, in the gas", "formula": "C3H6", "ligands": {"Me": "methyl"}, "about": "Each species is calculated as one molecule in vacuum, in its lowest form found. Molecules are chosen to fill series, and some have never been made.", "series": ["The ions of MMe2, in the gas", "The ions of CX2, in the gas"], "method": {"structure": "The lowest form found of the neutral, a singlet, from starts that the learned potential OrbMol-v2 proposed. It was relaxed in ωB97X-D3(BJ), in PySCF.", "cross_section": "The binary-encounter-Bethe (BEB) model of Kim and Rudd (Phys. Rev. A 50, 3954), a formula with no fitted constant, on the binding and kinetic energies of Hartree–Fock orbitals from PySCF 2.15.1. Those are in def2-TZVP. The level with the largest share (100%) of the orbital that ωB97X-D3(BJ)'s ion lacks is moved to ωB97M-V's vertical ionisation energy, as is any that lies above that, and the others keep Hartree–Fock's energies, which are often too deep. The rates depend strongly on those levels, so they're rougher than the peak. It's the total over all the ions that a collision gives, but leaves out excitation followed by autoionisation. Orbitals of like energies are listed together.", "on_G₀W₀'s_levels": "The same sum, on ωB97X-D3(BJ)'s orbitals in that basis, with their binding energies from PySCF's G₀W₀ (density-fitted, by analytic continuation), and with no level moved. Each estimates a band of the photoelectron spectrum, without spin–orbit coupling, though beyond about 20 eV a real band often breaks up into satellites. Levels that DFT puts deeper than 40 eV only keep DFT's energies, and are marked so. A level's make-up is Löwdin's, in the free atoms' orbitals.", "dipole_and_polarisability": "ωB97M-V without its VV10 term, in PySCF, with all electrons in x2c-TZVPPall and diffuse functions. The polarisability is the electronic part alone, from the dipole in small static fields."}, "checks_against_measurements": ["On 13 measured peak cross sections of main-group molecules (etchants, CO2 and halides of Si, Ga, Ge and Sn), BEB on Hartree–Fock's levels is off by a mean of 1.54 Å² (20.6%), and it misses the limits that were set beforehand (20% in values, 50% in their differences, and 85% of those with the right sign). Its mean signed error is -9.8%, and its largest is 3.71 Å². Its differences between related molecules are 38% off, and 10 of the 11 that are clearly not zero have the right sign. On those 13, BEB on G₀W₀'s levels is off by 22.7%, and misses the limits too. On 7 more (alcohols, oxides of nitrogen and C2H2), which are too few to judge, the two are off by 12.5% and 20.6%, or 16.1% and 19.5% with a rough value for SiMe4.", "The rates, and the cross sections away from the peak, aren't checked.", "On 240 measured photoelectron bands up to 20 eV, of 50 small closed-shell molecules with no metal (matched in order), G₀W₀ is off by a mean of 0.24 eV (1.6%) and at most 1.0 eV, which passes the limit of 3% that was set beforehand. On 58 measured first bands of closed shells, many with heavy atoms, G₀W₀ is off by a mean of 0.15 eV (1.3%) and at most 0.5 eV, which passes the limit of 3% that was set beforehand. Radicals' aren't checked.", "On 16 measured polarisabilities (of hydrides, halides, three metallocenes and OsO4), ωB97M-V is off by a mean of 0.31 Å³ (3.6%), which passes the limit of 6% that was set beforehand, as do its trends. It had no case like this one, so this counts as unchecked."], "doubts": ["Some of these results are doubtful; see the notes after them."], "vertical_ionisation_energy_eV": {"ωB97M-V": 8.32, "PBE0-D3(BJ)": 8.09, "r²SCAN-D4": 7.96, "B2GP-PLYP-D3(BJ)": 8.21, "CCSD(T)": 8.38}, "Hartree–Fock_orbitals_[binding_eV,kinetic_eV,electrons]": [[9.2, 34.2, 2, "moved to the ionisation energy"], [13.5, 34.7, 2], [14.7, 27.0, 2], [15.5, 28.8, 2], [16.1, 25.3, 2], [16.7, 24.6, 2], [19.8, 36.3, 2], [25.8, 35.9, 2], [29.1, 36.4, 2], [305.8, 436.0, 6]], "BEB_cross_section_Å²": {"10 eV": 0.337, "12 eV": 0.724, "15 eV": 1.31, "20 eV": 2.95, "30 eV": 5.54, "50 eV": 7.69, "70 eV": 8.11, "100 eV": 7.86, "200 eV": 6.17, "500 eV": 3.59, "1000 eV": 2.17}, "its_peak": {"eV": 72, "Å²": 8.12}, "BEB_rate_coefficient_for_Maxwellian_electrons_m³_per_s": {"kT = 2 eV": {"value": 3.7e-16, "with_the_methods'_highest_and_lowest_ionisation_energies": [3.5e-16, 4.6e-16]}, "kT = 3 eV": {"value": 2.2e-15, "with_the_methods'_highest_and_lowest_ionisation_energies": [2.2e-15, 2.6e-15]}, "kT = 5 eV": {"value": 1.2e-14, "with_the_methods'_highest_and_lowest_ionisation_energies": [1.2e-14, 1.3e-14]}, "kT = 10 eV": {"value": 5.7e-14, "with_the_methods'_highest_and_lowest_ionisation_energies": [5.7e-14, 6e-14]}}, "on_G₀W₀'s_levels": {"G₀W₀_levels_[binding_eV,kinetic_eV,electrons,make-up]": [[8.5, 35.0, 2, "68% C 2p"], [12.8, 35.6, 2, "73% C 2p, 24% H 1s"], [14.1, 27.7, 2, "58% C 2p, 39% H 1s"], [14.7, 29.9, 2, "69% C 2p, 27% H 1s"], [15.6, 25.1, 4, "64% C 2p, 30% H 1s"], [18.1, 37.3, 2, "44% C 2p, 30% C 2s"], [23.0, 36.7, 2, "49% C 2s, 33% H 1s"], [25.5, 37.1, 2, "64% C 2s, 22% H 1s"], [279.9, 435.5, 6, "99% C 1s", "DFT's"]], "BEB_cross_section_Å²": {"10 eV": 0.29, "12 eV": 0.661, "15 eV": 1.34, "20 eV": 3.24, "30 eV": 6.05, "50 eV": 8.28, "70 eV": 8.7, "100 eV": 8.39, "200 eV": 6.56, "500 eV": 3.8, "1000 eV": 2.29}, "its_peak": {"eV": 72, "Å²": 8.7}, "BEB_rate_coefficient_for_Maxwellian_electrons_m³_per_s": {"kT = 2 eV": 3.5e-16, "kT = 3 eV": 2.2e-15, "kT = 5 eV": 1.3e-14, "kT = 10 eV": 6.2e-14}, "agreement": "Its first level, at 8.46 eV, is 2% above ωB97M-V's vertical ionisation energy. Its peak is 7% above that on Hartree–Fock's levels, and its rate at kT = 3 eV is within 1% of theirs."}, "in_ωB97M-V": {"dipole_moment_D": 2.13, "mean_polarisability_Å³": 6.43}, "atoms_in_ωB97X-D3(BJ)_Å": "C 0.000 0.000 0.000; C 0.338 0.537 -1.328; H -0.464 1.041 -1.889; H 1.272 1.101 -1.359; H 0.548 -0.415 -1.853; C -1.452 -0.181 0.160; H -1.730 -0.956 0.876; H -2.060 -0.233 -0.757; H -1.694 0.780 0.653", "notes_on_the_results": {"doubts": ["The methods disagree on the spin of CMe2: the triplet is lower in PBE0-D3(BJ) and r²SCAN-D4, by up to 0.30 eV. The relaxed CMe2 is taken as the singlet in every method."]}, "run_times": ["ωB97X-D3(BJ) relaxations of a neutral species, with its vibrations, and its single points in four functionals and with spin–orbit coupling, and its ions at that structure, its Hartree–Fock orbitals and its dipole in small fields, in PySCF (9 atoms): 170 s on 4 vCPUs (AMD EPYC).", "ωB97X-D3(BJ) single points of a neutral and its cation, with the neutral's Hartree–Fock orbitals and G0W0 levels, in PySCF (9 atoms): 17 s on 4 vCPUs (AMD EPYC)."]}